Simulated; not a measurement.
{"formula": "BaMnN3", "space_group": "Cmcm", "property": "lattice thermal conductivity", "of": {"temperature_K": 300}, "method": {"name": "harmonic phonons by finite displacements in r²SCAN", "program": "Our DFT code for the forces and phonopy 4.13 for the interpolation, with our own scripts for the force constants and sums", "known_error": "In our tests of r²SCAN, 11 of 136 crystals with a measured structure had an imaginary mode, and in 7 crystals whose lowest mode was at 20i to 73i cm⁻¹, VASP's lay within 9 cm⁻¹ of it."}, "notes": ["Its magnetic state has less symmetry than its space group, as has any distortion that comes with it, which can split modes, and where it makes two kinds of one named point, the softer is listed.", "The electrons are smeared by 0.15 eV, which weakens any anomaly that comes from the Fermi surface.", "The k-points can move a metal's low modes far: in our tests a denser mesh raised one by half in one metal, and made a large imaginary one real in another.", "Wavevectors q are in the reciprocal axes of the conventional cell. After ≡ comes the shortest equivalent one.", "The remaining notes are on the crystal's structure and ground state.", "r²SCAN can give a metal moments that are too large, or that the real one lacks, and can choose the wrong order."], "caution": "Some of these results are doubtful; see the notes after them.", "structure": {"cell": {"a": 4.161, "b": 12.606, "c": 5.727}, "sites": [["Ba", "4c", 0, 0.3703, 0.25], ["Mn", "4c", 0, 0.0842, 0.25], ["N", "4a", 0, 0, 0], ["N", "8g", 0.1517, 0.6735, 0.25]], "relaxed_in": "r²SCAN", "starting_structure": "a calculated one from the Alexandria database"}, "values": {"conductivity_W_per_m_K": null}, "ground_state": {"method": "r²SCAN", "program": "our DFT code", "energy_above_hull_meV_per_atom": 9, "magnetic_order": "antiferromagnetic"}, "notes_on_the_results": {"notes": ["No conductivity was calculated, since the Boltzmann equation needs every phonon to be real.", "The imaginary modes weren't calculated again with more k-points, although too few can make one where the bands are steep.", "There are imaginary modes at 4 of the 6 wavevectors that were calculated. The lowest calculated mode is 153i cm⁻¹ at the zone-boundary point q = (1, 0, 0) ≡ (0, 1, 0). It has 98% of its kinetic energy on N. N moves furthest. So in r²SCAN the crystal would distort at 0 K, but that functional can invent such a mode in a magnetic metal. In our test it gave a stable ferromagnet (hcp Co) a mode of about 250i cm⁻¹ in two codes, where PBEsol has a real one at 266 cm⁻¹.", "The remaining notes are on the crystal's structure and ground state.", "In its magnetic order, a distortion strains the crystal by up to 0.5% and shifts atoms by up to 0.02 Å, which is averaged out in the structure that is given.", "The ground state's bands, in r²SCAN, touch or overlap only slightly, and that functional can close a real gap."]}, "run_times": {"this_property": ["Our DFT code, r²SCAN single point, 85 runs (spin-polarised): from 24 s (20 atoms, 192 k-points) to 95 s (40 atoms, 96 k-points) on 16 vCPUs, summing to 80 min.", "phonopy, phonon spectrum and thermal properties from given force constants (10 atoms): 2 s on 4 vCPUs (AMD EPYC).", "phonopy, phonon density of states from given force constants (10 atoms): 2 s on 4 vCPUs (AMD EPYC).", "Together these used 21 vCPU-hours."]}}